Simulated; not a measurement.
{"formula": "Ag3Hf3S8", "space_group": "R-3m", "property": "electric field gradients and quadrupole couplings", "method": {"name": "r²SCAN", "program": "dft", "known_error": "In our tests on 74 crystals, 83 quadrupole couplings of various elements lay typically 10% from the measured ones, and within 25% four times in five, though small ones can be far off."}, "notes": ["The gradients are for atoms at rest. Vzz is the tensor's principal value of largest size. A coupling is the size of eQVzz/h, for the isotope's tabulated quadrupole moment Q (Stone, IAEA, INDC(NDS)-0833, 2021). A site's number counts its element's sites in the structure's order.", "Spin–orbit coupling is left out, which can move the gradients at and beside Hf. In our tests it moved some heavy elements' by next to nothing, and Bi's in Bi₂Se₃ by over half."], "caution": "Some of these results are doubtful; see the notes after them.", "structure": {"cell": {"a": 7.521, "c": 18.87}, "sites": [["Ag", "3a", 0, 0, 0], ["Ag", "6c", 0, 0, 0.3774], ["Hf", "9d", 0.5, 0, 0.5], ["S", "6c", 0, 0, 0.2421], ["S", "18h", 0.1553, 0.8447, 0.0917]], "relaxed_in": "r²SCAN", "starting_structure": "a calculated one from the Alexandria database"}, "values": {"sites": {"Ag1": {"Vzz_1e21_V_per_m2": -2.15, "asymmetry": 0.0}, "Ag2": {"Vzz_1e21_V_per_m2": 1.25, "asymmetry": 0.0}, "Hf": {"Vzz_1e21_V_per_m2": 12.7, "asymmetry": 0.2, "isotope": "177Hf", "quadrupole_coupling_size_MHz": 1031, "highest_NQR_line_MHz": 220}, "S1": {"Vzz_1e21_V_per_m2": 1.48, "asymmetry": 0.0, "Vzz_axis": "along c (towards a neighbouring Ag)", "isotope": "33S", "quadrupole_coupling_size_MHz": 2.48, "highest_NQR_line_MHz": 1.24}, "S2": {"Vzz_1e21_V_per_m2": 3.6, "asymmetry": 0.61, "Vzz_axis": "at 43° to its shortest bond (to Ag)", "isotope": "33S", "quadrupole_coupling_size_MHz": 6.04, "highest_NQR_line_MHz": 3.21}}}, "ground_state": {"method": "r²SCAN", "program": "dft", "energy_above_hull_meV_per_atom": 33, "magnetic_order": "none"}, "notes_on_the_results": {"notes": ["By Löwdin's projections, S1's p orbital along the axis of Vzz holds 1.59 electrons, and the two across it 1.58 each on average; S2's p orbital along the axis of Vzz holds 1.56 electrons, and the two across it 1.60 each on average. These counts move charge from anions to cations, so they compare only between sites with like neighbours, and to about 0.03 electron. In our tests an imbalance of under 0.2 electron followed the gradient poorly.", "At Ag1, Ag2 and Hf, a coarser mesh of k-points may change the gradient by up to a quarter, or by 0.04 × 10²¹ V/m² where it is small."]}, "run_times": {"this_property": ["r²SCAN single point with electric field gradients, 2 runs (14 atoms): 8 s (7×7×7 k-mesh) and 20 s (9×9×9 k-mesh) on 16 vCPUs.", "r²SCAN single point (14 atoms, 7×7×7 k-mesh): 8 s on 16 vCPUs (AMD EPYC).", "Together these used 9.6 vCPU-minutes."]}}